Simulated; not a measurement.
{"formula": "InGaO3", "space_group": "P6_3/mmc", "property": "band gap", "method": {"name": "HSE06, without phonons or spin–orbit coupling, but for the values that name the coupling", "program": "dft", "known_error": "In our tests on 31 oxides and halides of Zn, Cd, Ga, In, Ge, Sn or Sb, HSE06's gap was nearly always narrower than the measured one, by 0.55 eV on average."}, "notes": ["HSE06's band edges were sought on its k-mesh, at points where the ground state's bands lie at or near their edges, and where its own levels pointed to a narrower gap. So a place that symmetry doesn't fix is usually taken from those bands, and is only rough.", "Coordinates of k are in the reciprocal axes of the conventional cell."], "structure": {"cell": {"a": 3.321, "c": 12.046}, "sites": [["In", "2a", 0, 0, 0], ["Ga", "2c", "1/3", "2/3", 0.25], ["O", "2b", 0, 0, 0.25], ["O", "4f", "1/3", "2/3", 0.0875]], "relaxed_in": "r²SCAN", "starting_structure": "a measured one from the Crystallography Open Database"}, "values": {"band_gap_eV": 3.28, "gap_type": "indirect", "valence_top_at": "near k = (0.25, 0, 0)", "conduction_bottom_at": "Γ", "least_direct_gap_eV": 3.51, "least_direct_gap_at": "Γ", "band_gap_with_spin_orbit_eV": 3.28}, "measured": ["Measured on GaInO3 (β-Ga2O3 type, C2/m): band gap 3.3 eV (approximate)."], "ground_state": {"method": "r²SCAN", "program": "dft", "energy_above_hull_meV_per_atom": 0, "band_gap_eV": 2.22, "magnetic_order": "none"}, "notes_on_the_results": {"notes": ["Spin–orbit coupling doesn't change the gap in r²SCAN on this structure, and so is taken not to change HSE06's."]}, "run_times": {"this_property": ["HSE06 single point with band energies (10 atoms, 98 k-points, bands at 2 k-points): 71 s on 16 vCPUs (AMD EPYC).", "r²SCAN+SOC single point with band energies (10 atoms, 98 k-points, with a search for the band edges): 25 s on 16 vCPUs (AMD EPYC).", "Together these used 26 vCPU-minutes.", "Of these, the runs added for a study of the band edges with spin–orbit coupling used 6.7 vCPU-minutes."]}}